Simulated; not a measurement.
{"series": "Ni(NO)*, on the clean faces of conductors", "what_changes": "the face", "about": "These values are gathered from the members' own records, and the series may have further members that aren't given here. A pair of members is compared in the methods that have both. The methods disagree on it if two put it in opposite orders, each by more than any stated margin, and it's otherwise too close to tell if one is within that margin. Signs are counted likewise. A percentage is null where the mean size is within the margin. Agreement between methods doesn't show that they're right.", "quantities": [{"quantity": "the energy of Ni(solid) + NH3(g) + H2O(g) → Ni(NO)* + 2.5 H2(g), in eV", "methods_and_checks": ["Plane-wave PAW DFT. rev-vdW-DF2 made the structures and vibrations, from starts that learned potentials proposed, and r²SCAN+rVV10, optB88-vdW and RPBE are single points on those structures. optB88-vdW is close kin to rev-vdW-DF2, so their agreement shows little, and RPBE has no dispersion, so it binds large fragments too weakly. A star marks what is adsorbed. Each fragment is alone in its cell on a clean face, where a film that grows is crowded and rough. Energies are electronic, with no zero-point energy unless they say so. Against 9 binding energies of H, O and small molecules on Ru, Rh and Ir, derived from measurements, the mean absolute error was 0.33 eV (29% of the mean size) in rev-vdW-DF2, 0.49 (43%) in r²SCAN+rVV10, 0.33 (29%) in optB88-vdW and 0.29 (25%) in RPBE. In rev-vdW-DF2, all of them were too strong. RPBE's error is mostly that of NH₃ and two alkanes, which it binds too weakly or not at all. In rev-vdW-DF2, 7 differences between them of over 0.2 eV (0.61 on average) were 25% off, and 100% had the right sign. So rev-vdW-DF2 missed our pass mark (0.2 eV and 25%, with differences under 50% off and 85% right in sign). Trends between faces are barely tested. No measured case had a halogen, a precursor or a large ligand, or was on Mo or a compound. In all 26 whole reactions that were checked against tabulated enthalpies (of metal halides, carbonyls and RuO₄), all four methods put the way from the gaseous precursor to the film too far uphill, by a mean 1.6 to 1.9 eV a molecule (47% to 57% of the mean size). Their spread doesn't show this error, and how it's shared among the steps is unknown."], "members": [{"member": "Ni(111)", "note": "It has a ligand that touches its Ni only by another atom than the usual N, which is 2.47 Å away.", "rev-vdW-DF2": 2.74, "r²SCAN+rVV10": 3.0, "optB88-vdW": 2.63, "RPBE": 3.37}, {"member": "NiAl(100)", "note": "In DFT 2 of its 5 starts didn't stay whole, and the lowest of those became NiN* + O*, so this minimum may be a high and short-lived one, whose energy is no guide to how strongly the face binds it.", "rev-vdW-DF2": 1.31, "r²SCAN+rVV10": 1.7, "optB88-vdW": 1.19, "RPBE": 1.43}, {"member": "NiAl(110)", "rev-vdW-DF2": 2.88, "r²SCAN+rVV10": 3.32, "optB88-vdW": 2.77, "RPBE": 2.95}, {"member": "NiSi(010)", "rev-vdW-DF2": 1.68, "r²SCAN+rVV10": 1.8, "optB88-vdW": 1.6, "RPBE": 2.24}, {"member": "NiSi(111)", "note": "In DFT 1 of its 5 starts didn't stay whole, and the lowest of those became Ni* + N* + O*, so this minimum may be a high and short-lived one, whose energy is no guide to how strongly the face binds it.", "rev-vdW-DF2": 1.6, "r²SCAN+rVV10": 1.85, "optB88-vdW": 1.56, "RPBE": 1.79}, {"member": "NiSi₂(111)", "rev-vdW-DF2": 2.49, "r²SCAN+rVV10": 2.83, "optB88-vdW": 2.46, "RPBE": 2.59}, {"member": "Ni₂Al₃(10-11)", "note": "It has a ligand that touches its Ni only by another atom than the usual N, which is 3.09 Å away. In DFT 2 of its 5 starts didn't stay whole, and the lowest of those became NiO* + N*, so this minimum may be a high and short-lived one, whose energy is no guide to how strongly the face binds it.", "rev-vdW-DF2": 1.04, "r²SCAN+rVV10": 1.35, "optB88-vdW": 0.78, "RPBE": 1.59}, {"member": "δ-Ni₂Si(100)", "rev-vdW-DF2": 2.01, "r²SCAN+rVV10": 2.35, "optB88-vdW": 1.95, "RPBE": 2.17}], "agreement": {"margin": 0.05, "all methods but RPBE": {"on_each_member's_sign": {"agree": 8, "disagree": 0}, "on_each_pair's_order": {"agree": 27, "disagree": 0, "too_close_to_tell": 1}}, "all methods": {"on_each_member's_sign": {"agree": 8, "disagree": 0}, "on_each_pair's_order": {"agree": 24, "disagree": 3, "too_close_to_tell": 1}}, "r²SCAN+rVV10 against rev-vdW-DF2": {"on_each_member's_sign": {"agree": 8, "disagree": 0}, "on_each_pair's_order": {"agree": 27, "disagree": 0, "too_close_to_tell": 1}, "mean_difference": 0.306, "mean_absolute_difference_as_percent_of_the_mean_size": 15.6, "mean_absolute_difference_in_changes_between_members_as_percent_of_their_mean_size": 13.9}, "optB88-vdW against rev-vdW-DF2": {"on_each_member's_sign": {"agree": 8, "disagree": 0}, "on_each_pair's_order": {"agree": 27, "disagree": 0, "too_close_to_tell": 1}, "mean_difference": -0.101, "mean_absolute_difference_as_percent_of_the_mean_size": 5.1, "mean_absolute_difference_in_changes_between_members_as_percent_of_their_mean_size": 9.5}, "RPBE against rev-vdW-DF2": {"on_each_member's_sign": {"agree": 8, "disagree": 0}, "on_each_pair's_order": {"agree": 25, "disagree": 3}, "mean_difference": 0.297, "mean_absolute_difference_as_percent_of_the_mean_size": 15.1, "mean_absolute_difference_in_changes_between_members_as_percent_of_their_mean_size": 32.7}}}]}